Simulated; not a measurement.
{"step": "MoH2(cyclo[CCHCHCHCH])(Cp)* → MoH2(Cp)* + cyclo[CCHCHCHCH]*", "abbreviations": {"Cp": "cyclopentadienyl, C5H5"}, "face": "Mo(110)", "about": "Part of a network of reactions for the thermal atomic layer deposition of Mo on itself. The slab was cut from the crystal at rev-vdW-DF2's lattice (a = 3.149 Å), and is 6.7 Å thick, with its lowest 50% of atoms held. In rev-vdW-DF2's tests of this slab with Cl, CO and an adatom, a finer k-mesh than the energies' moved an energy of adsorption by up to 0.03 eV (1.5%), a wider cell (where the site was the same) by 0.02 eV (0.8%), and more held layers by 0.02 eV (0.9%), where the percentages are of those energies' mean size. ", "method": "Plane-wave PAW DFT in our DFT code. rev-vdW-DF2 made the structures and vibrations, from starts that learned potentials proposed, and r²SCAN+rVV10, optB88-vdW and RPBE are single points on those structures. optB88-vdW is close kin to rev-vdW-DF2, so their agreement shows little, and RPBE has no dispersion, so it binds large fragments too weakly. A star marks what is adsorbed. Each fragment is alone in its cell on a clean face, where a film that grows is crowded and rough. Energies are electronic, with no zero-point energy unless they say so. The slab is Mo100, with its lowest 50 atoms held, in a cell of 1.75 nm² by 25 Å, with a dipole correction. Its k-mesh is 2×2 shifted for structures and 3×3 for energies, which are extrapolated from a Gaussian smearing of 0.2 eV. Each energy had a search for lower electronic states. rev-vdW-DF2's also tested for a magnet, and the other methods have spin only where it found one. Wavenumbers are with the slab held still, so by the reduced mass the stretch of a bond to one of its atoms is too low, by up to about half where that atom is much the lighter. Reactants and products are each at their lowest found, and apart, from runs that aren't among those timed here. Atoms count as bonded within 1.22 times the sum of their covalent radii plus 0.1 Å, and hollows of different stacking aren't told apart.", "search": "The learned potential PET-MAD began 32 scans, and refined the lowest, which it also tried at 24 other places. Another learned potential climbed from 32 copies of the lowest tops. DFT tried 3 of the lowest paths, and a lower one may exist. Moves between sites and conformers are taken to be faster than the step. One calculator jumped between all these structures, which is the likely cause of any warning on its trajectory's energy.", "known_errors": ["Against 15 barriers of small molecules on Ru, Rh, Ir and NiAl, derived from measurements (three are those of functionals that match molecular beams, one of them RPBE), the mean absolute error was 0.41 eV (46% of the mean size) in rev-vdW-DF2, 0.50 (55%) in r²SCAN+rVV10, 0.35 (39%) in optB88-vdW and 0.16 (18%) in RPBE. On average rev-vdW-DF2 put the 7 from the gas 0.56 eV (77%) too low, the 5 splittings on the surface 0.29 eV (31%) too low and the 3 recombinations 0.28 eV (22%) too high. In rev-vdW-DF2, 29 differences between them of over 0.2 eV (0.87 on average) were 58% off, and 86% had the right sign. So rev-vdW-DF2 missed our pass mark (0.2 eV and 25%, with differences under 50% off and 85% right in sign). RPBE met it. Trends between faces are barely tested. No measured case had a halogen, a precursor or a large ligand, or was on Mo or a silicide.", "In all 26 whole reactions that were checked against tabulated enthalpies (of metal halides, carbonyls and RuO₄), all four methods put the way from the gaseous precursor to the film too far uphill, by a mean 1.6 to 1.9 eV a molecule (47% to 57% of the mean size). Their spread doesn't show this error, and how it's shared among the steps is unknown.", "A random 162 steps were searched again on PET-MAD alone, about three times as hard and from another seed. In rev-vdW-DF2 its top was over 0.1 eV lower (about 14% of a typical barrier) in 24, and that much higher in 11. Only 10 of the lower ones were converged saddles that lead to the products, and those were at most 0.5 eV lower.", "As a test of the program alone, VASP made r²SCAN+rVV10 single points on the same structures for 1099 steps of smaller fragments without spin. Its barriers differed from our DFT code's by a mean 0.004 eV (0.6% of their mean size), and by at most 0.03."], "outcome": "The top is a saddle that was converged on DFT's forces, with a negative curvature along its mode. DFT relaxations from its two sides gave the structures before and after it. Those could stop at 0.05 eV/Å, so either may be a shelf and no true minimum.", "top_above_the_reactants_eV": {"rev-vdW-DF2": 0.75, "r²SCAN+rVV10": 0.81, "optB88-vdW": 0.75, "RPBE": 0.79, "range": "0.06 eV, 8% of their mean size (0.06 eV without RPBE)"}, "reaction_energy_eV": {"rev-vdW-DF2": 0.12, "r²SCAN+rVV10": 0.05, "optB88-vdW": 0.08, "RPBE": -0.04, "range": "0.16 eV, of values near zero (0.07 eV without RPBE)", "signs": "differ, but only by RPBE's"}, "rates": {"about": "By transition-state theory, at kT/h over the highest in free energy of the top and the two sides, with no tunnelling, diffusion or count of equivalent paths. Where two fragments meet, a constant is per site, and is to be multiplied by both coverages. The adsorbate's atoms vibrate harmonically on a rigid slab, with imaginary modes and those under 50 cm⁻¹ raised to that, which understates the entropy of what is loosely bound.", "°C": [200, 300, 400], "forward": {"rev-vdW-DF2_zero_point_change_to_the_top_eV": -0.04, "rev-vdW-DF2_prefactor_over_the_top_at_300_°C_per_s": "5.1e+12", "log10_rate_constant_per_s": {"rev-vdW-DF2": [5.1, 6.5, 7.4], "r²SCAN+rVV10": [4.5, 6.0, 7.0], "optB88-vdW": [5.1, 6.5, 7.4], "RPBE": [4.7, 6.1, 7.1], "range": [0.6, 0.5, 0.4], "range_without_RPBE": [0.6, 0.5, 0.4]}}, "backward": {"rev-vdW-DF2_zero_point_change_to_the_top_eV": -0.02, "rev-vdW-DF2_prefactor_over_the_top_at_300_°C_per_s": "3.9e+12", "log10_rate_constant_per_s": {"rev-vdW-DF2": [6.1, 7.2, 8.1], "r²SCAN+rVV10": [4.8, 6.2, 7.1], "optB88-vdW": [5.6, 6.9, 7.7], "RPBE": [4.0, 5.5, 6.6], "range": [2.1, 1.7, 1.5], "range_without_RPBE": [1.3, 1.0, 1.0]}}}, "in_rev-vdW-DF2": {"apart": {"MoH2(cyclo[CCHCHCHCH])(Cp)*": "Mo to 4 Mo; C to 2 Mo; C to 1 Mo (×4); H to 2 Mo (×2)", "MoH2(Cp)*": "Mo to 4 Mo; H to 2 Mo (×2)", "cyclo[CCHCHCHCH]*": "C to 2 Mo (×3); C to 1 Mo (×2)"}, "along_the_path": {"before": {"eV_against_the_top_on_the_structures_mesh": -0.45, "parting_Mo1–C12_Å": 2.26, "bonded": "Mo to 3 Mo; C to 2 Mo (×2); C to 1 Mo (×3); H to 1 Mo (×2)"}, "top": {"eV_against_the_top_on_the_structures_mesh": 0.0, "parting_Mo1–C12_Å": 3.09, "bonded": "Mo to 4 Mo; C to 2 Mo (×2); C to 1 Mo (×3); H to 1 Mo; H to 2 Mo"}, "after": {"eV_against_the_top_on_the_structures_mesh": -0.26, "parting_Mo1–C12_Å": 3.79, "bonded": "Mo to 4 Mo; C to 2 Mo (×2); C to 1 Mo (×3); H to 1 Mo; H to 2 Mo"}}, "at_the_top": {"bonds_to_the_slab_Å": {"Mo1–Mo(s)": [2.6, 2.66, 2.92, 2.94], "C12–Mo(s)": [2.19, 2.25], "C13–Mo(s)": [2.34, 2.65], "C15–Mo(s)": [2.38], "C17–Mo(s)": [2.34], "C19–Mo(s)": [2.25], "H21–Mo(s)": [1.87], "H22–Mo(s)": [1.93, 2.13]}, "own_bonds_Å": {"Mo1–C2": 2.35, "Mo1–C4": 2.34, "C2–C4": 1.43, "Mo1–C6": 2.33, "C4–C6": 1.42, "Mo1–C8": 2.29, "C6–C8": 1.43, "Mo1–C10": 2.34, "C2–C10": 1.42, "C8–C10": 1.44, "C12–C13": 1.45, "C13–C15": 1.44, "C15–C17": 1.43, "C12–C19": 1.46, "C17–C19": 1.44, "Mo1–H21": 1.86, "Mo1–H22": 1.92}, "bader_charge_e": -1.37, "bader_charges_e": {"Mo1": 0.75, "C2": -0.13, "C4": -0.13, "C6": -0.12, "C8": -0.19, "C10": -0.13, "C12": -0.4, "C13": -0.22, "C15": -0.15, "C17": -0.14, "C19": -0.21}, "work_function_eV": {"clean": 4.84, "with_it": 4.05}, "d_band_centre_of_the_bonded_atoms_when_clean_eV": -0.2, "largest_move_of_a_slab_atom_Å": 0.36, "wavenumbers_cm-1": "92i 38 58 75 79 114 128 149 189 283 296 337 338 345 370 497 537 560 569 577 610 767 770 777 783 791 802 809 811 818 851 861 870 902 943 961 978 987 988 1023 1028 1044 1054 1094 1096 1147 1208 1225 1241 1258 1326 1330 1338 1355 1372 1394 1396 2817 2894 2952 3075 3121 3130 3136 3144 3151", "structure_Å": "Mo1 0.00 0.00 2.08; C2 0.31 0.93 4.22; H3 1.30 1.00 4.66; C4 -0.58 -0.17 4.35; H5 -0.39 -1.09 4.91; C6 -1.76 0.12 3.60; H7 -2.63 -0.53 3.49; C8 -1.58 1.39 2.98; H9 -2.36 1.96 2.44; C10 -0.31 1.91 3.39; H11 0.10 2.88 3.11; C12 2.11 -2.25 1.90; C13 3.53 -2.43 2.11; H14 4.28 -1.61 2.21; C15 3.79 -3.79 2.50; H16 4.77 -4.21 2.77; C17 2.55 -4.47 2.58; H18 2.40 -5.49 2.93; C19 1.51 -3.53 2.23; H20 0.43 -3.72 2.38; H21 -0.58 -1.74 1.80; H22 1.77 0.45 1.47; Mo(s) -1.00 -1.27 0.05; Mo(s) -1.77 1.34 0.16; Mo(s) 1.76 -1.14 0.05; Mo(s) 0.92 1.45 0.05; Mo(s) 2.75 -3.77 0.36; Mo(s) 4.54 -1.22 -0.02"}}, "notes": ["Whatever has over nine atoms other than H is in a wider cell than the rest. Each energy is taken against its own cell's clean slab."], "doubts": ["Some of these results are doubtful; see the notes after them."], "notes_on_the_results": {"doubts": ["MoH2(cyclo[CCHCHCHCH])(Cp)* has a ring that lies on the slab, and holds its Mo by only one carbon, so it's well on the way to splitting."]}, "run_times": ["a search for a fragment's poses with the learned potential PET-MAD (122 atoms): 1,623 s on 16 vCPUs (AMD EPYC).", "a search for a step's saddles with the learned potential PET-MAD (122 atoms): 826 s on 16 vCPUs (AMD EPYC).", "rev-vdW-DF2 search for a saddle and its ends in our DFT code, with the learned potential PET-MAD choosing the steps, 2 runs (122 atoms): 1,434 to 2,648 s each on 16 vCPUs (AMD EPYC).", "rev-vdW-DF2 relaxation of a slab in our DFT code (100 atoms): 112 s on 16 vCPUs (AMD EPYC).", "rev-vdW-DF2 single point on a slab in our DFT code, with a search for lower electronic states, 3 runs (100 to 122 atoms): 64 to 765 s each on 16 vCPUs (AMD EPYC).", "r²SCAN+rVV10 single point on a slab in our DFT code, with a search for lower electronic states, 2 runs (100 to 122 atoms): 253 to 401 s each on 16 vCPUs (AMD EPYC).", "optB88-vdW single point on a slab in our DFT code, with a search for lower electronic states, 2 runs (100 to 122 atoms): 78 to 141 s each on 16 vCPUs (AMD EPYC).", "RPBE single point on a slab in our DFT code, with a search for lower electronic states, 2 runs (100 to 122 atoms): 63 to 125 s each on 16 vCPUs (AMD EPYC).", "searches for saddles and their ends with a learned potential, and not DFT (122 atoms): 14 s on one shared H100.", "rev-vdW-DF2 force constants of an adsorbate by finite differences in our DFT code, 4 runs (122 atoms): 1,335 to 1,982 s each on 16 vCPUs (AMD EPYC, Intel Xeon)."]}